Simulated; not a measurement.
{"formula": "Cd2Ga3CrO8", "space_group": "R-3m", "property": "orbital make-up of the electronic states", "method": {"name": "r²SCAN+U (U = 1 eV on Cr), with Löwdin's projections of the states", "program": "our DFT code", "known_error": "In our tests on eleven compounds of Cr to Ni, VASP's U, which acts on other orbitals than our DFT code's, gave the d states 1 to 9 points more of the valence edge, in one made the lowest empty state another band's, and moved the d states' centre up by up to 0.4 eV and the anion's p down by up to 0.6 in the five where those were compared, while another choice of orbitals often changes a share by 10 to 60% of itself."}, "notes": ["Our DFT code projects the states on free atoms' orbitals, made orthogonal by Löwdin's method, and our own script averages over energy, so counts and shares are approximate.", "A shell's centre is the mean energy of the middle 80% of its filled states, over all its element's atoms, and its marks are the means around their 10% and 90% points. Its count includes its share of the bonds, so a formally empty shell has one too.", "What a shell has below the lowest energy that is counted, as in the 2s bands of N, O and F, is left out, so its count can be short.", "In our tests against measurement (in arXiv:1505.05245 and arXiv:2007.11150), r²SCAN put the d states of Zn and Cd 1.6 to 3.2 eV too high.", "Energies are from the valence-band top, and states are counted down to −12 eV, or −17 for Cd 4d and Ga 4s. A shell may have gaps between its marks, so its centre is a mean and needn't be a level. Weight in a distant band can pull a mark far out, and the centre too.", "The U lowers the filled states of the shell that it acts on and raises the empty ones, so these figures depend on its size.", "The shares of the highest filled and the lowest empty state are means over any states that are degenerate with them. Those within 0.3 eV can differ, since a flatter band nearby can outweigh that state.", "The remaining notes are on the crystal's structure and ground state.", "In our tests on oxides, the gap in r²SCAN with a U missed measured ones by 0.5 eV on average, and was about as often too wide as too narrow.", "r²SCAN+U can choose the wrong magnetic order, or give one to a crystal that really has none."], "caution": "Some of these results are doubtful; see the notes after them.", "values": {"filled_shells": {"Cd 4d": {"electrons_per_atom": 9.9, "centre_eV": -6.64, "lower_mark_eV": -7.2, "upper_mark_eV": -4.1}, "Ga 4s": {"electrons_per_atom": 0.5, "centre_eV": -5.82, "lower_mark_eV": -7.2, "upper_mark_eV": -3.4}, "Ga 4p": {"electrons_per_atom": 0.7, "centre_eV": -3.87, "lower_mark_eV": -6.1, "upper_mark_eV": -2.0}, "Cr 3d": {"electrons_per_atom": 4.1, "centre_eV": -1.64, "lower_mark_eV": -4.9, "upper_mark_eV": -0.1}, "O 2p": {"electrons_per_atom": 5.1, "centre_eV": -2.84, "lower_mark_eV": -6.0, "upper_mark_eV": -1.0}}, "shares_within_0.3_eV_of_the_valence_band_top_percent": {"Cr 3d": 57, "O 2p": 36, "Cd 4d": 2, "Ga 4p": 1, "Ga 4s": 1, "the rest": 3}, "shares_within_0.3_eV_of_the_conduction_band_bottom_percent": {"Ga 4s": 17, "O 2p": 8, "Ga 4p": 2, "Cr 3d": 1, "the rest": 73}, "shares_of_the_highest_filled_state_percent": {"Cr 3d": 54, "O 2p": 38, "Cd 4d": 2, "Ga 4p": 1, "Ga 4s": 1, "the rest": 4}, "shares_of_the_lowest_empty_state_percent": {"Ga 4s": 18, "O 2p": 3, "Cr 3d": 1, "the rest": 77}}, "structure": {"cell": {"a": 6.079, "c": 14.996}, "sites": [["Cd", "6c", 0, 0, 0.3744], ["Ga", "9d", 0.5, 0, 0.5], ["Cr", "3a", 0, 0, 0], ["O", "6c", 0, 0, 0.232], ["O", "18h", 0.1425, 0.8575, 0.0899]], "relaxed_in": "r²SCAN+U (U = 1 eV on Cr)", "starting_structure": "a calculated one, made by putting other elements into a structure from the Materials Project or the Crystallography Open Database and relaxing it with the learned potential PET-OMat"}, "ground_state": {"method": "r²SCAN+U", "program": "our DFT code", "energy_above_hull_meV_per_atom": 0, "magnetic_order": "antiferromagnetic"}, "notes_on_the_results": {"notes": ["The rest of the states lies in shells that aren't named, such as most elements' outer s, or in no orbital, as between the atoms. At the conduction-band bottom it is so large that the named shells are a poor description. Most metals' empty p shells aren't projected on, so their neighbours' counts and shares take in part of that weight."]}, "run_times": {"this_property": ["Our DFT code, r²SCAN+U single point with density of states (28 atoms, 5×5×5 k-mesh, 11×11×11 k-mesh for the density of states, spin-polarised): 2.4 min on 16 vCPUs (Intel Xeon)."]}}